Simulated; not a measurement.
{"material": "amorphous Fe₈₅B₁₀Co₅", "nominal_atomic_percent": {"B": 10.0, "Co": 5.0, "Fe": 85.0}, "how_its_cells_were_made": "The learned potential PET-OMat-S 1.0 cooled 4 melts of about 100 atoms (starting temperature 2500 to 2700 K) at 68 to 74 K/ps, with its pressure corrected to DFT's, to 45% of their starting temperature, and then to 300 K in a few ps. VASP, in r²SCAN at one k-point, with collinear spin from a ferromagnetic start, then relaxed each glass's atoms and volume at 0 K. So fast a quench leaves more disorder than a real glass has, and the composition may really crystallise or unmix.", "cell": "Number 4 of 4. One cell's values scatter about the glass's.", "atoms_in_the_cell": {"B": 9, "Co": 5, "Fe": 83}, "structure": {"method": "A learned potential's quench, relaxed in r²SCAN by VASP.", "cubic_cell_side_angstrom": 10.342, "positions_angstrom": {"B": [[2.86, 0.28, 6.18], [9.16, 1.32, 10.13], [8.16, 5.25, 9.89], [5.87, 2.09, 1.39], [9.57, 2.99, 7.34], [2.22, 8.2, 8.89], [2.33, 9.71, 1.29], [5.85, 1.16, 6.72], [9.74, 8.89, 0.58]], "Co": [[10.02, 4.62, 0.16], [6.31, 3.38, 2.83], [5.06, 7.93, 1.49], [10.01, 4.09, 5.62], [9.61, 1.63, 5.84]], "Fe": [[3.44, 9.8, 9.93], [7.11, 1.41, 10.21], [3.16, 5.86, 1.76], [5.55, 5.45, 2.16], [0.86, 6.43, 9.05], [3.42, 3.4, 8.22], [0.61, 5.97, 1.75], [2.19, 1.81, 9.47], [3.98, 2.31, 5.85], [0.36, 2.49, 0.44], [6.49, 6.41, 0.2], [5.9, 8.57, 9.63], [0.95, 0.12, 5.39], [0.88, 5.9, 6.39], [4.67, 4.92, 9.59], [9.21, 10.17, 3.94], [5.56, 7.94, 5.45], [1.69, 5.3, 4.01], [7.76, 3.71, 6.47], [4.6, 1.94, 10.02], [1.76, 10.16, 8.0], [6.13, 9.26, 3.4], [2.55, 4.28, 6.13], [4.19, 3.53, 1.33], [3.44, 6.56, 5.73], [2.23, 4.7, 10.21], [1.82, 3.62, 2.07], [9.38, 9.73, 6.68], [8.28, 5.51, 1.78], [8.12, 8.27, 4.97], [4.93, 4.65, 6.84], [2.73, 1.35, 1.57], [1.47, 8.01, 0.63], [7.21, 0.28, 5.23], [9.63, 8.01, 2.54], [0.76, 0.08, 0.18], [4.8, 10.29, 5.46], [6.83, 4.98, 8.38], [1.69, 2.04, 6.83], [8.45, 2.79, 1.46], [4.94, 1.37, 3.24], [0.94, 3.85, 8.34], [2.88, 8.85, 4.94], [3.77, 7.22, 9.96], [5.83, 0.26, 8.65], [7.02, 6.95, 3.33], [4.29, 7.12, 3.55], [9.61, 6.18, 4.21], [9.31, 6.99, 0.1], [1.34, 2.91, 4.49], [2.95, 5.98, 8.01], [7.6, 8.58, 1.27], [3.8, 3.76, 3.8], [8.54, 3.14, 9.15], [9.24, 5.16, 7.95], [1.57, 8.08, 6.93], [7.17, 0.93, 2.61], [0.32, 8.21, 4.87], [1.84, 7.51, 3.14], [7.34, 6.21, 6.15], [8.5, 2.35, 4.04], [6.21, 2.55, 5.11], [7.77, 4.66, 4.05], [5.44, 0.02, 1.07], [6.56, 3.86, 0.31], [3.87, 1.01, 7.8], [9.97, 4.06, 2.93], [9.11, 0.27, 1.52], [5.41, 6.85, 7.88], [1.14, 9.77, 2.9], [7.81, 7.25, 8.66], [0.3, 1.62, 2.86], [7.85, 1.33, 7.46], [3.75, 9.5, 2.71], [6.91, 9.02, 7.15], [10.25, 1.27, 8.39], [0.05, 8.69, 8.85], [5.54, 5.28, 4.67], [2.72, 1.0, 4.12], [9.43, 7.36, 6.9], [3.97, 8.78, 7.56], [8.34, 9.79, 9.38], [5.91, 2.76, 8.1]]}}, "density": {"method": "The volume that VASP's r²SCAN gave after the learned potential's quench.", "known_error": "Against 31 measured amorphous metals it was 3% high on average, and its root-mean-square error in a change was 9%.", "g_per_cm3": 7.55}}